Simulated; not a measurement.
{"formula": "Cs2SnSe3", "space_group": "C2/m", "property": "Seebeck coefficient against doping and temperature", "of": {"carriers": "electrons"}, "method": {"name": "Boltzmann equation at a constant relaxation time, on r²SCAN's bands with spin–orbit coupling and without rVV10", "program": "The DFT code and BoltzTraP2 26.3.1", "known_error": "In our only tests with gaps over 1 eV in r²SCAN, on three oxides and TiCoSb, whose gaps reach 2.2 eV, it fell short of all 14 measured coefficients, typically by a third. Our checks add no k-points between the lines that a note describes, so a value can occasionally be off by several times what they show, above all where many bands cross near an edge, as in a supercell."}, "notes": ["Each mass is that of one parabolic band with as many electrons and the same conductivity or Seebeck coefficient.", "The values without an axis are for grains of all orientations side by side. In so low a symmetry the axes are the conductivity's principal ones, which are found anew at each doping and temperature.", "While one sign of carrier conducts, the coefficient depends on how the relaxation time changes with energy, and not on its length. The second set of values has scattering in proportion to the density of states, which in doped crystals missed measurements by more, nearly always falling short, and sometimes had the wrong sign.", "The highest power factor is sought among the dopings of 10¹⁷ to 10²¹ per cm³ that give the coefficient the carriers' own sign, and leave the Fermi level within 0.5 eV of the gap.", "Doping only moves the Fermi level in the static crystal's bands, which is crude at 10²¹ per cm³. Phonon drag and polarons are left out, and whether the crystal can be so doped or so heated isn't calculated.", "The remaining notes are on the crystal's structure and ground state.", "The gap in r²SCAN+rVV10 is typically 20 to 30% too narrow, by our tests."], "values": {"net_doping_per_cm3": [1e+18, 1e+19, 1e+20, 1e+21], "seebeck_coefficient_microvolt_per_K": {"300 K": [-582, -386, -204, -70], "600 K": [-683, -485, -290, -109], "900 K": [-723, -525, -328, -134]}, "seebeck_coefficient_with_scattering_by_density_of_states_microvolt_per_K": {"300 K": [-482, -288, -117, -58], "600 K": [-614, -417, -228, -90], "900 K": [-682, -484, -290, -122]}, "seebeck_coefficient_by_axis_microvolt_per_K": {"best conducting": {"300 K": [-603, -406, -225, -74], "600 K": [-695, -497, -301, -110], "900 K": [-728, -530, -331, -132]}, "second": {"300 K": [-548, -352, -181, -68], "600 K": [-681, -483, -289, -118], "900 K": [-731, -532, -336, -149]}, "third": {"300 K": [-571, -374, -172, -41], "600 K": [-637, -439, -244, -85], "900 K": [-688, -490, -294, -112]}}, "conductivity_over_relaxation_time_1e18_per_ohm_m_s": {"300 K": [0.019, 0.18, 1.6, 10], "600 K": [0.012, 0.12, 1.2, 9.4], "900 K": [0.01, 0.1, 0.98, 8.3]}, "conductivity_over_relaxation_time_by_axis_1e18_per_ohm_m_s": {"best conducting": {"300 K": [0.03, 0.3, 2.8, 22], "600 K": [0.023, 0.23, 2.2, 19], "900 K": [0.019, 0.19, 1.9, 17]}, "second": {"300 K": [0.014, 0.14, 1.1, 6.5], "600 K": [0.0082, 0.082, 0.78, 6.1], "900 K": [0.0067, 0.067, 0.66, 5.7]}, "third": {"300 K": [0.012, 0.11, 0.98, 3.1], "600 K": [0.0058, 0.058, 0.53, 3.0], "900 K": [0.0039, 0.039, 0.37, 2.6]}}, "fermi_level_above_the_conduction_band_bottom_eV": {"300 K": [-0.11, -0.05, 0.02, 0.13], "600 K": [-0.29, -0.17, -0.04, 0.11], "900 K": [-0.49, -0.31, -0.13, 0.09]}, "conductivity_mass_in_electron_masses": {"300 K": [1.5, 1.5, 1.7, 2.7], "600 K": [2.3, 2.3, 2.4, 3.0], "900 K": [2.8, 2.8, 2.9, 3.4]}, "seebeck_mass_in_electron_masses": {"300 K": [2.0, 2.0, 2.1, 2.4], "600 K": [2.2, 2.2, 2.2, 2.0], "900 K": [2.0, 2.0, 2.0, 1.7]}, "highest_power_factor_over_relaxation_time_1e10_W_per_m_K2_s": {"300 K": 7.4, "600 K": 14, "900 K": 17}, "doping_at_that_power_factor_per_cm3": {"300 K": 2e+20, "600 K": 4e+20, "900 K": 5e+20}, "seebeck_coefficient_at_that_power_factor_microvolt_per_K": {"300 K": -149, "600 K": -173, "900 K": -185}, "gap_of_these_bands_eV": 2.27}, "structure": {"cell": {"a": 14.515, "b": 7.469, "c": 10.479, "beta": 123.91}, "sites": [["Cs", "4i", 0.0863, 0, 0.3662], ["Cs", "4i", 0.3054, 0, 0.1792], ["Sn", "4i", 0.3794, 0, 0.8106], ["Se", "4g", 0, 0.2424, 0], ["Se", "4i", 0.1948, 0, 0.7707], ["Se", "4i", 0.3901, 0, 0.5834]], "relaxed_in": "r²SCAN+rVV10", "starting_structure": "a measured one from the Crystallography Open Database"}, "ground_state": {"method": "r²SCAN+rVV10", "program": "dft", "energy_above_hull_meV_per_atom": 0, "magnetic_order": "none"}, "notes_on_the_results": {"notes": ["The bands have a gap of 2.27 eV, against a gap of 2.27 eV without spin–orbit coupling.", "Within 0.3 eV of their bottom, the conduction bands have minima at Γ (one valley), at the zone-boundary point k = (1, 0, −0.5) (one valley, 0.01 eV higher) and at Γ (one valley, 0.11 eV higher). Here k is in the reciprocal axes of the conventional cell. Valleys with a barrier of under 15 meV between them count as one. Where two bands cross, the interpolation can make the crossing look like a valley.", "The sums count the calculated bands' states within 1.2 eV of the band edges, with BoltzTraP2's limit on the Fermi function's argument (fd._FD_XMAX) set to 60. For the second set, our script finds the mean squared velocity at each energy in bins of 0.005 meV, on up to eight randomly shifted k-meshes.", "BoltzTraP2 interpolated the bands from 397 k-points that symmetry leaves distinct, and misses further points near the edges by about 1 meV. The crystal's lattice planes lie up to 8.7 Å apart, so each k-point near a band edge was put on a line of 16 across the zone, at right angles to those planes. As a check, the sums were repeated with lines of half as many, and with a Fourier series that is smoother from one line to the next, each time with other random shifts. That changes the given tables of Seebeck coefficients and conductivities by 1% or less, with a coefficient's size taken as at least 86 μV/K and at most 500."]}, "run_times": {"this_property": ["r²SCAN single point, 2 runs (12 atoms): 8 s (24 k-points) and 13 s (96 k-points) on 4 vCPUs.", "r²SCAN single point with band energies, 3 runs (12 atoms, 24 k-points): from 14 s (bands at 17 k-points) to 24 s (bands at 60 k-points) on 4 vCPUs, summing to 53 s.", "r²SCAN+SOC single point with band energies, 3 runs (12 atoms, 24 k-points): from 23 s (bands at 21 k-points) to 55 s (bands at 86 k-points) on 16 vCPUs (AMD EPYC), summing to 1.8 min.", "r²SCAN+SOC single point with band energies, 2 runs (12 atoms, 24 k-points, bands at 144 k-points): 69 s to 5.1 min each on 16 vCPUs (Intel Xeon).", "BoltzTraP2, band interpolation and Boltzmann transport, 3 runs (12 atoms, 13 bands): from 9 s to 11 s (both of those: 397 irreducible k-points) on 4 vCPUs (AMD EPYC), summing to 30 s.", "BoltzTraP2, band interpolation and search for valleys (12 atoms, 13 bands, 115 irreducible k-points): 3 s on 4 vCPUs (Intel Xeon).", "Together these used 2.3 vCPU-hours."]}}